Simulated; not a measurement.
{"formula": "CaGa2O4", "space_group": "Pna2_1", "property": "band gap under pressure", "method": {"name": "r²SCAN, from cells of slightly less and more volume with the shape and atoms relaxed, at 0 K", "program": "dft", "known_error": "In our tests of r²SCAN on nine mostly stiff crystals without moments, the gap's dE/d ln V was on average 1.0 eV from the measured one and its dE/dP 7 meV per GPa, though a soft crystal's error per GPa can be many times that."}, "notes": ["The remaining notes are on the crystal's structure and ground state.", "The gap in r²SCAN is typically 20 to 30% too narrow, by our tests."], "caution": "Some of these results are doubtful; see the notes after them.", "structure": {"cell": {"a": 10.329, "b": 7.727, "c": 9.133}, "sites": [["Ca", "4a", 0.1144, 0.0027, 0], ["Ca", "4a", 0.1796, 0.4933, 0.0482], ["Ga", "4a", 0.094, 0.6853, 0.6717], ["Ga", "4a", 0.1166, 0.2838, 0.6729], ["Ga", "4a", 0.129, 0.6917, 0.3448], ["Ga", "4a", 0.1517, 0.2399, 0.3458], ["O", "4a", 0.0314, 0.4764, 0.6081], ["O", "4a", 0.0423, 0.2404, 0.8529], ["O", "4a", 0.047, 0.1729, 0.1944], ["O", "4a", 0.0921, 0.1338, 0.5157], ["O", "4a", 0.1798, 0.6578, 0.8443], ["O", "4a", 0.1974, 0.4706, 0.3193], ["O", "4a", 0.2058, 0.7455, 0.5223], ["O", "4a", 0.2037, 0.7946, 0.1789]], "relaxed_in": "r²SCAN", "starting_structure": "a measured one from the Crystallography Open Database"}, "values": {"gap_slope_with_pressure_meV_per_GPa": null, "gap_slope_with_log_volume_eV": null, "least_direct_gap_slope_with_log_volume_eV": null, "hydrostatic_bulk_modulus_GPa": 85.0}, "ground_state": {"method": "r²SCAN", "program": "dft", "energy_above_hull_meV_per_atom": 0, "band_gap_eV": 3.77, "magnetic_order": "none"}, "notes_on_the_results": {"notes": ["With 2% less and more volume (steps of 0.02 in ln V), and the shape and atoms relaxed, the pressure changes by +1.75 and −1.65 GPa, which is a bulk modulus of 85.0 GPa. Each 1% of volume changes a by 0.16%, b by 0.53% and c by 0.31%.", "The r²SCAN gap changes by +45 meV when squeezed and by −62 meV when stretched. Those make no single slope. The squeezed side alone gives a dE/d ln V of −2.24 eV and the stretched side −3.12, and neither counts as a result.", "The least direct gap changes by +48 meV when squeezed and by −62 meV when stretched. Those make no single slope. The squeezed side alone gives a dE/d ln V of −2.40 eV and the stretched side −3.12, and neither counts as a result."]}, "run_times": {"this_property": ["r²SCAN relaxation in a fixed cell, 6 runs (56 atoms, 48 k-points): from 46 s (1 step) to 1.8 min (5 steps) on 16 vCPUs (AMD EPYC), summing to 8.2 min.", "r²SCAN single point with band energies, 3 runs (56 atoms, 3×3×3 k-mesh, bands at 42 k-points): 57 to 64 s each on 16 vCPUs (AMD EPYC), summing to 3.0 min.", "Together these used 3.0 vCPU-hours."]}}